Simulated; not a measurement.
{"material": "amorphous SiO₂/largely crystalline HfO₂ with an oxide layer of 75% Na and 25% Dy", "family": "dipole layers between amorphous silica and largely crystalline hafnia", "design": {"dopant": "Na", "codopant": "Dy", "share": 25}, "added_cations_1e14_per_cm2": {"Dy": 1.81, "Na": 5.44}, "method": "Learned potentials made this structure. NEP89 quenched the two films, and PET-MAD relaxed them, and then, with every mass set to 25 u, melted the middle of the stack at 5000 K, held it at 3200 K for 4.5 ps, cooled it to 1400 K in 9 ps and then to 100 K, and relaxed it. r²SCAN in our DFT code at 500 eV (PAW, Γ point, dipole correction) then relaxed it for up to 12 steps, towards 0.12 eV/Å. Atoms tagged 0 stayed where the potentials put them, and those tagged 2 moved as one body. The undoped stacks' and crystalline oxides' values were calculated beforehand in our DFT code, with the same PAW files. A threshold shift is the vacuum step of a blank, which is the same stack with a layer of HfO₂, less this stack's. The learned potential is poor for open 4f shells, so it melted Y in place of Dy, and only the DFT relaxation tells the two apart. There Dy is trivalent, with its 4f electrons held in the core, so their levels are left out of the gap.", "check_against_measurements": "This method missed its check: for six elements, differences between mean shifts were 0.32 V off, where 0.25 was allowed and predicting no change gives 0.44. That supports a large change's direction, and not its size. The other quantities are unchecked. Measured with Dy alone, in other stacks: about −0.25 V from a 1 nm cap, of which an unknown share reached the interface (Van Elshocht et al., Journal of Vacuum Science and Technology B 27, 209, 2009). No measured shift was compared for Na.", "limits": "There is no silicon channel, gate metal or fixed charge, and the layer was put at the interface by hand. The potentials have no explicit long-range electrostatics. PET-MAD's energies favour large dipoles more than r²SCAN's do, so it probably exaggerates differences between layers. The slab's free faces can set its gap. The melt's height is fixed by an assumed volume for each oxide, which the added thickness mostly repeats.", "note": "This is one small glass. Its step scatters from glass to glass by 0.6 to 1.2 V, depending on the layer, so only the mean of many is a prediction. A state's shares are as our DFT code divides it among the atoms, and another division would give other shares.", "caution": "Some of these results are doubtful; see the notes after them.", "zero_of_the_shifts": "The blank only adds HfO₂ to HfO₂, which should shift nothing, yet its vacuum step lies 0.26 ± 0.05 V from that of the stack with no layer, for an unknown cause. So the zero of these shifts is unsure by about that much, and those from the blank were mostly more negative than the measured ones.", "threshold_shift_of_all_cells_V": {"mean": -1.34, "standard_error": 0.082, "cells": 127, "mean_from_the_stack_with_no_layer": -1.087}, "r2SCAN": {"vacuum_step_hafnia_less_silica_eV": -0.303, "slab_gap_eV": 3.988, "highest_filled_state_shares": {"O": 0.94, "Si": 0.0, "Hf": 0.04, "Na": 0.01, "Dy": 0.01}, "lowest_empty_state_shares": {"O": 0.4, "Si": 0.0, "Hf": 0.6, "Na": 0.0, "Dy": 0.0}, "threshold_shift_V": -1.086, "largest_force_left_eV_per_angstrom": 0.043, "dopants": {"Dy": {"effective_coordination_number": 5.05, "oxygen_bond_angstrom": 2.245, "share_of_its_oxygens_on_Si": 0.09, "share_of_its_oxygens_on_Hf": 0.91}, "Na": {"effective_coordination_number": 3.78, "oxygen_bond_angstrom": 2.407, "share_of_its_oxygens_on_Si": 0.55, "share_of_its_oxygens_on_Hf": 0.45}}, "Si_O_Si_bridges": 47, "oxygens_on_one_Si": 3, "O_O_bonds": 0}, "structure_from_the_learned_potentials": {"cell_angstrom": [10.5, 10.5, 28.0], "elements": "O O O Si O O Si Si O O O O O O Si O O Si Si O O O Si O O Si Si Si Si O O O Si Si O O O O O O O O O Si O Si O O O O O O Si Si Si O Si O Si O Si O O Si O Si Si O O O O O O O Hf O O O Hf O O O Hf O O O O Hf Hf Hf O Hf Hf Hf O Hf Hf O Hf O Hf Hf O O O Hf Hf O O O O O Hf O O O Hf O O O Hf Hf O Hf O Hf Hf O O O O O O O O O Hf O O O O O O O Na O O Na Dy Dy O Na O Na Na Na O O", "tags": "00101011101100111000011000001111010101111000110011001100011111110000110021212221121112122211212111211121221221111212221222212111111222112222121211111111111111", "positions_angstrom": [[1.993, 1.491, 8.62], [4.124, 2.274, 7.223], [4.163, 7.739, 12.458], [9.264, 4.665, 5.699], [8.65, 8.703, 9.66], [5.684, 2.677, 5.192], [4.855, 9.852, 9.243], [3.819, 3.992, 10.939], [8.263, 0.656, 10.185], [8.797, 4.752, 7.253], [7.168, 9.504, 11.756], [0.926, 5.712, 9.406], [2.145, 7.383, 7.683], [10.11, 0.345, 8.375], [6.602, 5.37, 10.535], [10.056, 9.212, 11.972], [3.539, 3.524, 9.43], [0.971, 0.713, 7.612], [4.201, 2.12, 5.617], [4.209, 0.537, 5.255], [8.827, 8.846, 5.708], [2.447, 4.695, 11.439], [8.713, 10.184, 8.972], [0.707, 1.694, 6.33], [6.186, 9.282, 5.688], [2.077, 8.446, 6.45], [9.853, 7.606, 6.018], [4.667, 9.713, 6.076], [4.91, 1.196, 11.532], [4.137, 10.472, 12.276], [7.707, 4.614, 11.455], [6.773, 4.784, 9.001], [0.854, 7.152, 8.648], [8.883, 3.588, 11.032], [7.365, 2.613, 7.322], [5.091, 4.986, 11.017], [4.688, 10.034, 7.664], [3.682, 9.094, 10.08], [0.808, 6.725, 11.783], [0.833, 8.319, 9.774], [2.01, 9.072, 12.044], [10.065, 7.369, 7.644], [2.804, 2.816, 5.044], [7.881, 3.848, 8.24], [4.983, 0.838, 9.943], [7.841, 0.696, 11.825], [1.689, 9.894, 7.055], [1.978, 3.761, 7.321], [8.384, 8.006, 15.815], [6.976, 6.916, 10.736], [3.549, 8.567, 5.775], [7.71, 10.076, 7.712], [3.586, 9.01, 11.715], [1.011, 5.34, 10.999], [2.926, 2.761, 8.19], [8.186, 3.61, 5.026], [1.425, 3.113, 5.936], [6.118, 8.912, 9.436], [10.204, 10.394, 13.166], [8.594, 0.3, 13.277], [7.251, 8.49, 10.501], [8.729, 2.273, 11.897], [6.375, 1.411, 12.157], [0.743, 8.304, 11.4], [9.304, 6.249, 5.282], [7.235, 2.443, 5.7], [7.643, 9.903, 6.101], [7.726, 0.898, 5.409], [8.855, 3.307, 9.428], [10.384, 4.208, 11.354], [0.268, 4.088, 5.365], [0.856, 7.983, 5.467], [8.291, 4.828, 22.922], [2.108, 8.067, 18.437], [1.747, 3.075, 22.546], [7.851, 3.519, 18.148], [8.289, 1.329, 22.918], [0.275, 10.076, 21.161], [9.662, 8.326, 21.447], [5.273, 2.922, 17.225], [5.128, 10.139, 17.291], [0.273, 3.078, 21.159], [8.82, 8.058, 17.768], [4.984, 8.503, 15.374], [10.178, 4.834, 19.358], [2.998, 10.083, 20.963], [4.742, 8.358, 19.36], [1.748, 10.076, 22.548], [1.748, 6.575, 22.542], [6.998, 6.576, 22.55], [3.833, 1.536, 15.148], [1.096, 3.182, 18.813], [4.414, 8.328, 21.444], [3.909, 1.321, 17.004], [3.042, 8.328, 22.914], [6.008, 10.162, 19.051], [6.018, 6.712, 18.944], [7.219, 8.556, 18.799], [6.994, 3.075, 22.547], [10.138, 9.616, 17.277], [6.233, 2.872, 18.966], [9.113, 4.729, 17.406], [0.599, 1.327, 22.974], [4.78, 6.694, 17.416], [3.042, 4.825, 22.912], [9.661, 1.326, 21.447], [8.171, 6.397, 14.652], [5.85, 8.33, 22.974], [5.524, 3.075, 21.156], [2.635, 2.714, 17.689], [2.499, 10.292, 17.365], [4.719, 1.326, 19.375], [4.493, 6.944, 14.322], [3.0, 6.578, 20.958], [2.184, 5.05, 18.593], [5.526, 6.578, 21.16], [4.409, 1.325, 21.447], [0.601, 4.829, 22.972], [7.736, 6.25, 17.958], [8.249, 10.076, 20.963], [6.997, 10.076, 22.546], [9.66, 4.827, 21.447], [8.292, 8.326, 22.92], [3.781, 8.495, 17.056], [0.601, 8.324, 22.973], [1.023, 6.539, 19.073], [0.998, 9.894, 18.67], [6.398, 6.569, 13.831], [4.123, 2.624, 11.792], [0.366, 1.277, 19.222], [5.246, 4.812, 19.302], [8.248, 6.576, 20.964], [0.276, 6.576, 21.152], [5.849, 4.826, 22.971], [7.274, 1.106, 18.818], [10.358, 6.605, 17.337], [4.413, 4.826, 21.442], [5.848, 1.326, 22.973], [2.995, 3.072, 20.959], [3.04, 1.328, 22.922], [4.061, 5.139, 15.05], [8.246, 3.08, 20.962], [0.58, 1.162, 12.76], [5.528, 10.077, 21.154], [2.39, 0.428, 13.957], [10.49, 3.272, 17.209], [9.934, 6.714, 13.984], [9.099, 1.426, 17.613], [3.862, 4.654, 17.165], [0.493, 7.909, 15.411], [10.15, 8.267, 19.411], [9.987, 2.89, 13.95], [0.316, 9.784, 14.497], [0.598, 1.625, 10.665], [6.769, 9.454, 14.333], [4.924, 3.218, 14.233], [2.634, 7.615, 15.606], [8.534, 4.662, 15.486]]}, "structure_after_r2SCAN": {"cell_angstrom": [10.5, 10.5, 28.0], "elements": "O O O Si O O Si Si O O O O O O Si O O Si Si O O O Si O O Si Si Si Si O O O Si Si O O O O O O O O O Si O Si O O O O O O Si Si Si O Si O Si O Si O O Si O Si Si O O O O O O O Hf O O O Hf O O O Hf O O O O Hf Hf Hf O Hf Hf Hf O Hf Hf O Hf O Hf Hf O O O Hf Hf O O O O O Hf O O O Hf O O O Hf Hf O Hf O Hf Hf O O O O O O O O O Hf O O O O O O O Na O O Na Dy Dy O Na O Na Na Na O O", "tags": "00101011101100111000011000001111010101111000110011001100011111110000110021212221121112122211212111211121221221111212221222212111111222112222121211111111111111", "positions_angstrom": [[1.993, 1.491, 8.62], [4.124, 2.274, 7.223], [4.326, 7.681, 12.432], [9.264, 4.665, 5.699], [8.669, 8.678, 9.635], [5.684, 2.677, 5.192], [4.878, 9.809, 9.239], [3.837, 3.943, 10.941], [8.276, 0.627, 10.187], [8.797, 4.752, 7.253], [7.198, 9.461, 11.734], [0.922, 5.694, 9.375], [2.145, 7.383, 7.683], [10.11, 0.345, 8.375], [6.615, 5.332, 10.552], [10.118, 9.189, 11.935], [3.571, 3.513, 9.417], [0.971, 0.713, 7.612], [4.201, 2.12, 5.617], [4.209, 0.537, 5.255], [8.827, 8.846, 5.708], [2.457, 4.653, 11.41], [8.717, 10.168, 8.97], [0.707, 1.694, 6.33], [6.186, 9.282, 5.688], [2.077, 8.446, 6.45], [9.853, 7.606, 6.018], [4.667, 9.713, 6.076], [4.943, 1.14, 11.531], [4.173, 10.409, 12.256], [7.718, 4.545, 11.444], [6.772, 4.767, 9.004], [0.854, 7.152, 8.648], [8.899, 3.532, 11.02], [7.365, 2.613, 7.322], [5.102, 4.95, 11.029], [4.688, 10.034, 7.664], [3.715, 9.039, 10.075], [0.809, 6.678, 11.739], [0.863, 8.316, 9.768], [2.091, 8.939, 12.072], [10.065, 7.369, 7.644], [2.804, 2.816, 5.044], [7.881, 3.848, 8.24], [5.033, 0.785, 9.941], [7.873, 0.641, 11.836], [1.689, 9.894, 7.055], [1.978, 3.761, 7.321], [8.532, 7.736, 15.79], [7.012, 6.873, 10.721], [3.549, 8.567, 5.775], [7.71, 10.076, 7.712], [3.666, 8.926, 11.717], [1.02, 5.295, 10.965], [2.926, 2.761, 8.19], [8.186, 3.61, 5.026], [1.425, 3.113, 5.936], [6.139, 8.855, 9.404], [10.256, 10.313, 13.18], [8.642, 0.226, 13.276], [7.272, 8.446, 10.478], [8.779, 2.212, 11.89], [6.409, 1.37, 12.161], [0.799, 8.258, 11.393], [9.304, 6.249, 5.282], [7.235, 2.443, 5.7], [7.643, 9.903, 6.101], [7.726, 0.898, 5.409], [8.854, 3.275, 9.411], [10.397, 4.163, 11.312], [0.268, 4.088, 5.365], [0.856, 7.983, 5.467], [8.56, 4.422, 22.83], [2.342, 7.666, 18.339], [2.016, 2.67, 22.454], [8.103, 3.11, 17.995], [8.558, 0.923, 22.826], [0.544, 9.671, 21.068], [9.931, 7.92, 21.355], [5.538, 2.542, 17.139], [5.386, 9.755, 17.21], [0.542, 2.672, 21.067], [9.051, 7.655, 17.715], [5.311, 8.053, 15.379], [10.412, 4.436, 19.244], [3.267, 9.678, 20.871], [4.986, 7.979, 19.272], [2.017, 9.671, 22.456], [2.017, 6.169, 22.45], [7.267, 6.17, 22.458], [4.113, 1.185, 15.088], [1.32, 2.79, 18.689], [4.683, 7.922, 21.352], [4.177, 0.944, 16.941], [3.311, 7.923, 22.822], [6.276, 9.764, 18.97], [6.247, 6.318, 18.86], [7.466, 8.134, 18.776], [7.264, 2.67, 22.454], [10.423, 9.185, 17.189], [6.51, 2.473, 18.878], [9.352, 4.35, 17.29], [0.868, 0.922, 22.882], [4.979, 6.296, 17.375], [3.311, 4.42, 22.82], [9.93, 0.921, 21.355], [8.35, 6.145, 14.61], [6.12, 7.924, 22.882], [5.793, 2.67, 21.064], [2.886, 2.321, 17.615], [2.759, 9.918, 17.325], [5.001, 0.935, 19.282], [4.698, 6.655, 14.213], [3.269, 6.172, 20.866], [2.414, 4.656, 18.477], [5.795, 6.172, 21.068], [4.678, 0.92, 21.354], [0.87, 4.423, 22.88], [7.968, 5.855, 17.855], [8.518, 9.671, 20.871], [7.266, 9.671, 22.454], [9.929, 4.421, 21.355], [8.561, 7.921, 22.828], [4.029, 8.127, 16.987], [0.87, 7.918, 22.881], [1.26, 6.139, 18.972], [1.248, 9.493, 18.604], [6.615, 6.296, 13.683], [4.145, 2.564, 11.765], [0.595, 0.883, 19.117], [5.511, 4.401, 19.208], [8.517, 6.171, 20.872], [0.545, 6.17, 21.06], [6.119, 4.421, 22.879], [7.548, 0.701, 18.706], [10.587, 6.233, 17.225], [4.682, 4.42, 21.35], [6.117, 0.92, 22.881], [3.264, 2.666, 20.867], [3.31, 0.922, 22.83], [4.33, 4.838, 14.966], [8.515, 2.674, 20.87], [0.64, 1.085, 12.802], [5.797, 9.672, 21.062], [2.445, 0.321, 13.99], [10.746, 2.902, 17.062], [10.104, 6.519, 13.966], [9.355, 1.02, 17.435], [4.117, 4.264, 17.079], [0.699, 7.72, 15.368], [10.4, 7.87, 19.326], [10.061, 2.834, 13.98], [0.365, 9.616, 14.467], [0.531, 1.49, 10.678], [6.969, 9.173, 14.334], [5.306, 2.888, 14.274], [2.864, 7.382, 15.463], [8.762, 4.372, 15.367]]}, "notes_on_the_results": {"known_limit": "Where our DFT code holds a lanthanide's 4f shell in the core, it uses pslibrary's PAW files with an added f projector. That projector was set by agreement with VASP, so a repeat in VASP isn't wholly independent. "}, "run_times": ["melt and quench of 2 cells with the learned potential PET-MAD, 64 runs (158 atoms): 2,603 to 5,170 s each on 4 vCPUs (AMD EPYC, Intel Xeon).", "r²SCAN relaxation in our DFT code, 127 runs (158 atoms): 119 to 779 s each on 16 vCPUs (AMD EPYC, Intel Xeon).", "HSE06 single point in our DFT code, 4 runs (158 atoms): 431 to 1,361 s each on 16 vCPUs (AMD EPYC, Intel Xeon)."]}